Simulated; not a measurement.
{"formula": "CuGeO3", "space_group": "Pmma", "property": "the electronic and static permittivities, Born charges and optical vibrations at Γ", "method": {"name": "the dielectric response, starting from the crystal as relaxed in r²SCAN+rVV10", "program": "our DFT code", "run_in": "r²SCAN+rVV10, with HSE06's ε∞", "by_quantity": ["birefringence: HSE06, on the structure from r²SCAN+rVV10, of the electrons alone, at long wavelengths; in size", "electronic permittivity: HSE06, on the structure from r²SCAN+rVV10", "refractive index: HSE06, on the structure from r²SCAN+rVV10, of the electrons alone, at long wavelengths"], "in_general": "Perturbation theory gives the electronic permittivity and, except in most magnets, the Born charges. Where it can't take the ground state's functional, another stands in. Harmonic vibrations give the ions' part. Against measurements, r²SCAN's electronic permittivity was typically 5% off (HSE06's 2%), at worst 31% high or 66% low, and the top frequency 3%. Across 120 crystals, r²SCAN's static permittivity was typically 4% off below 20, and 21% above. Our DFT code gives the electrons' response and force constants. A repeat uses VASP. Our own scripts take slopes where runs give only forces or Berry phases, impose symmetry and sum rules, find the modes, and apply Gonze and Lee's formulas."}, "structure": {"cell": {"a": 8.23, "b": 2.947, "c": 4.819}, "sites": [["Cu", "2a", 0, 0, 0], ["Ge", "2f", 0.25, 0.5, 0.4337], ["O", "2e", 0.25, 0, 0.6403], ["O", "4j", 0.0776, 0.5, 0.2222]], "relaxed_in": "r²SCAN+rVV10", "starting_structure": "a measured one from the Crystallography Open Database"}, "values": {"electronic_permittivity": "3.5 (in HSE06, on the structure from r²SCAN+rVV10)", "static_permittivity": 6.8, "refractive_index": "1.87 (in HSE06, on the structure from r²SCAN+rVV10)", "birefringence": "0.149 (in HSE06, on the structure from r²SCAN+rVV10)", "lowest_optical_vibration_at_Γ_in_cm⁻¹": "58 (in r²SCAN+rVV10)", "highest_vibration_at_Γ_without_the_longitudinal_shift_in_cm⁻¹": "853 (in r²SCAN+rVV10)", "highest_vibration_at_Γ_with_the_longitudinal_shift_in_cm⁻¹": 857}, "notes_on_the_results": {"notes": ["Our DFT code calculated the vibrations at Γ and the Born charges in r²SCAN+rVV10, from the forces and the Berry phases with atoms moved, for the relaxed crystal, in its magnetic order. Perturbation theory here doesn't take that functional with spin, so the electronic permittivity is HSE06's, on the same structure. The field's k-mesh was a little too coarse. So the response is corrected by half of the change that PBEsol+U shows from that mesh to a converged one, since HSE06's electronic permittivity changed by about that share in our tests. Uncorrected, its mean is 3.49. In our tests HSE06's electronic permittivity was 5% below the measured one in MnO, and 7 to 25% below PBEsol+U's in four oxides.", "Electronic permittivity ε∞, with the ions held: 3.31 along a, 3.87 along b and 3.32 along c, with a mean of 3.50. Well below the gap and above the vibrations, the mean gives a refractive index of 1.870, and the birefringence is 0.149.", "Born charges in e, as means over directions: Cu +1.87 (principal values +1.27, +1.92 and +2.42), Ge +3.41 (principal values +2.93, +3.58 and +3.73), O1 −1.90 (principal values −2.60, −1.69 and −1.43), O2 −1.69 (principal values −2.28, −1.70 and −1.10).", "Static permittivity, with the ions free and the cell held: 7.74 along a, 6.70 along b and 6.08 along c, with a mean of 6.84. Of the 3.34 that the ions add to the mean, 0.65 comes from the vibration at 200 cm⁻¹ (kinetic energy 53% O and 43% Cu), 0.62 from that at 532 cm⁻¹ (73% O and 25% Cu) and 0.48 from that at 318 cm⁻¹ (58% O and 41% Cu). The polar vibrations' mean frequency, weighted by what each adds and taken over inverse squares, is 305 cm⁻¹. That leaves out those under 161 cm⁻¹, which together add only 0.10.", "Optical vibrations at Γ, without the longitudinal shift, run from 58 to 853 cm⁻¹, and number 27. The lowest one's kinetic energy is 62% Cu and 29% O, and the highest one's 86% O and 14% Ge. With the field that a long polar wave brings, the highest frequency in any direction is 857 cm⁻¹.", "For comparison, the crystal was relaxed again and calculated wholly in PBEsol, with a U of 7 eV on Cu, without dispersion forces. Its volume there is 3.2% larger. That gives a mean electronic permittivity of 4.12 and a static one of 7.68, with the lowest vibration at 33 cm⁻¹."], "on_the_method": {"caveats": ["Our DFT code calculated the vibrations at Γ and the Born charges in r²SCAN+rVV10, from the forces and the Berry phases with atoms moved, for the relaxed crystal, in its magnetic order. Perturbation theory here doesn't take that functional with spin, so the electronic permittivity is HSE06's, on the same structure. The field's k-mesh was a little too coarse. So the response is corrected by half of the change that PBEsol+U shows from that mesh to a converged one, since HSE06's electronic permittivity changed by about that share in our tests. Uncorrected, its mean is 3.49. In our tests HSE06's electronic permittivity was 5% below the measured one in MnO, and 7 to 25% below PBEsol+U's in four oxides."]}}, "run_times": {"this_calculation": ["Our DFT code, r²SCAN+rVV10 finite-difference Γ-point phonons with their ground state (20 atoms, 72 k-points, spin-polarised): 25 min on 16 vCPUs (Intel Xeon).", "Our DFT code, r²SCAN+rVV10 single point with Berry-phase polarisation, 13 runs (20 atoms, 120 k-points, spin-polarised): 50 s to 3.5 min each on 16 vCPUs, summing to 19 min.", "Our DFT code, HSE06 single point (20 atoms, 24 k-points, spin-polarised): 2.6 min on 16 vCPUs (Intel Xeon).", "Our DFT code, HSE06 DFPT permittivity and Born charges with their ground state (20 atoms, 24 k-points, spin-polarised): 20 min on 32 vCPUs (AMD EPYC).", "Our DFT code, PBEsol+U single point, 6 runs (20 atoms, spin-polarised): from 9 s (24 k-points, light settings) to 66 s (180 k-points) on 4 vCPUs, summing to 2.5 min.", "Our DFT code, PBEsol+U search for the lowest filling of the orbitals, 3 runs (20 atoms, 12 k-points, spin-polarised, light settings): 5 to 9 s each on 4 vCPUs, summing to 21 s.", "Our DFT code, PBEsol+U single point with band energies, 6 runs (20 atoms, 180 k-points, spin-polarised): from 9 s (bands at 6 k-points) to 19 s (bands at 22 k-points) on 16 vCPUs (AMD EPYC), summing to 84 s.", "Our DFT code, PBEsol+U DFPT permittivity and Born charges with their ground state, 2 runs (20 atoms, spin-polarised): 1.8 min (24 k-points) and 2.4 min (72 k-points, 288-point k-mesh for the field's response in a reduced basis) on 16 vCPUs.", "Our DFT code, PBEsol+U relaxation, 2 runs (20 atoms, spin-polarised): 41 s (180 k-points, 2 steps) and 2.3 min (54 k-points, 11 steps) on 16 vCPUs (Intel Xeon).", "Our DFT code, PBEsol+U DFPT Γ-point phonons, permittivity and Born charges with their ground state (20 atoms, 72 k-points, 288-point k-mesh for the field's response in a reduced basis, spin-polarised): 13 min on 16 vCPUs (AMD EPYC).", "Together these used 29 vCPU-hours."]}}